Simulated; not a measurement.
{"formula": "AgGeNbO5", "space_group": "C2/c", "property": "Bader charges", "method": {"name": "r²SCAN, with Bader's analysis of the density", "program": "our DFT code", "known_error": "In our tests on over 100 crystals, our DFT code's and VASP's mean charges of an element differed by 0.01 e in the median, and by about 0.3 e at most, in perchlorates, where our DFT code's match a calculation with all the electrons."}, "notes": ["Sites are numbered by element in the order of the structure's list, and are given only where an element's atoms differ by 0.05 e or more.", "A Bader charge is not an oxidation state: in a salt it's usually smaller, and in an alloy it also counts how the atoms share the space.", "Our own script averages the atoms' charges, and gives any maximum of the density on a bond between two like atoms of a non-metal or metalloid to those atoms.", "The remaining notes are on the crystal's structure and ground state.", "r²SCAN puts Cu's and Ag's filled d levels too high, so such a compound's gap is typically 0.8 to 1.5 eV too narrow, and can close."], "structure": {"cell": {"a": 6.872, "b": 9.044, "c": 7.458, "beta": 114.95}, "sites": [["Ag", "4e", 0, 0.3287, 0.25], ["Ge", "4e", 0, 0.6853, 0.25], ["Nb", "4a", 0, 0, 0], ["O", "4e", 0, 0.0629, 0.25], ["O", "8f", 0.0988, 0.2029, 0.6147], ["O", "8f", 0.1987, 0.4327, 0.9109]], "relaxed_in": "r²SCAN", "starting_structure": "a calculated one from the Alexandria database"}, "values": {"mean_charges_e": {"Ag": 0.74, "Ge": 2.5, "Nb": 2.96, "O": -1.24}, "charges_of_unlike_sites_e": {"O1": -1.18, "O2": -1.25, "O3": -1.26}, "mean_basin_volumes_Å3": {"Ag": 18.8, "Ge": 7.8, "Nb": 8.8, "O": 13.9}}, "ground_state": {"method": "r²SCAN", "program": "our DFT code", "energy_above_hull_meV_per_atom": 25, "magnetic_order": "none"}, "run_times": {"this_property": ["Our DFT code, r²SCAN single point with Bader charges (16 atoms, 175 k-points): 8 s on 16 vCPUs (AMD EPYC)."]}}